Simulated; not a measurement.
{"material": "amorphous Ho₀.₆Al₀.₄O₁.₅ on 3C-SiC", "family": "amorphous insulators on silicon, germanium and other cubic channels", "design": {"channel": "3C-SiC", "host": "Ho", "guest": "Al", "share": 0.4, "nitrogen": 0}, "what": "one periodic stack of amorphous Ho₀.₆Al₀.₄O₁.₅ and 3C-SiC(001), with two interfaces", "formula": "Al14Ho20C60O71Si70", "method": "A stack is periodic, with two abrupt interfaces on 3C-SiC(001), and has no native oxide, interlayer, hydrogen or fixed charge. Both of the channel's faces end in Si. The insulator has just enough extra anions to take the electrons of the faces' cut bonds. The insulator was melted and quenched between the faces by the learned potential PET-MAD, with every mass set to 25 u, under restraints that keep the channel whole, its back bonds free of anions, the anions apart and the film unpolarised. Then r²SCAN relaxed it for up to about eight steps at one k-point, with the channel's inner planes held, and lined up the two sides by the potentials at their atoms. The insulator's edges are medians over 6 cells of the glass alone, which PET-MAD quenched and r²SCAN relaxed. They are from PBE0 with 1/ε∞ of exact exchange, in one snapshot of PET-MAD's zero-point and 300 K vibrations. The channel's edges are HSE06's at r²SCAN's lattice, with the valence edge raised as spin–orbit coupling raises r²SCAN's. The code is our DFT code, but for the channel's lattice and spin–orbit shift and the glass's ε∞, which are VASP's.", "check_against_measurements": {"summary": "This method failed its check, against internal photoemission from one group on 12 channels and photoemission from seven groups on silicon. Between channels, a change in the insulator's conduction edge over the channel's valence edge was 0.68 eV off (root mean square), where 0.5 was allowed and predicting no change gives 0.70. A change of insulator was 0.69 eV off for electrons, against 0.64, and 0.87 for holes, against 0.92. Without silica, both were about twice as far off as predicting no change. Against internal photoemission, the conduction edges of insulators other than silica lay 0.5 eV too low on silicon, on average, and 0.5 eV too high on germanium. Barriers for holes were 0.7 eV too high on average, and Al₂O₃'s and HfO₂'s on silicon 0.9 to 2.3 eV too high. Nine of the alloy channels weren't compared, SiGe among them. The channel's gap, which the barrier for electrons subtracts, is unchecked, as are the density, the permittivity and the bonds.", "properties": {}}, "known_limit": "Where our DFT code holds a lanthanide's 4f shell in the core, it uses pslibrary's PAW files with an added f projector. That projector was set by agreement with VASP, so a repeat in VASP isn't wholly independent.", "caveats": ["The potential feels no long-range field, and it sets where the ions near the interface end up, and so the interface's dipole. Melting eight pairs again in r²SCAN moved their mean barriers by up to 0.7 eV, and the standard errors leave that out.", "A stack has a gap if r²SCAN gives it over 0.3 eV at its one k-point. The others are averaged in, and the mean is unsound if they are the majority.", "The learned potential treated Ho as Y. DFT has Ho with its 4f shell in the core, so the edges leave out any 4f levels.", "By our own rule, a cell is partly crystallised if its cations' strongest Bragg peak is over half a perfect crystal's. Glassy ones have 0.15 to 0.4 of it, and some lie between.", "The hybrid's gaps of these glasses can miss those of real films by about 2 eV either way. Silica's is 9.9 eV against a measured 8.9 (Afanas'ev and Stesmans, 2000)."], "this_stack": {"electron_barrier_ev": 2.822, "hole_barrier_ev": 1.098, "r2scan_gap_at_one_k_point_ev": 2.346}, "mean_of_all_stacks": {"electron_barrier_ev": 2.908, "hole_barrier_ev": 1.012, "percent_with_a_gap": 100.0}, "partly_crystallised": false, "strongest_bragg_peak_of_the_cations": 0.246, "mean_atom_of_the_channel_faces": {"bonds_to_insulator_anions": 2.05, "bonds_to_insulator_cations": 0.0, "bonds_along_the_face": 0.0, "share_with_under_four_bonds": 0.0}, "largest_force_left_ev_angstrom": 0.268, "quench_ps": 13.8, "structure_from_learned_potential": {"lattice_angstrom": [[8.708, 4.354, 0.0], [-4.354, 8.708, 0.0], [0.0, 0.0, 29.506]], "sites_fractional": [["Si", 0.9958, 0.9941, 0.4399], ["Si", 0.3053, 0.0974, 0.4532], ["Si", 0.1947, 0.4178, 0.4489], ["Si", 0.5019, 0.5001, 0.4393], ["Si", 0.426, 0.8071, 0.4428], ["Si", 0.708, 0.9043, 0.44], ["Si", 0.607, 0.2079, 0.439], ["Si", 0.8918, 0.2947, 0.4389], ["Si", 0.7852, 0.596, 0.4381], ["Si", 0.0735, 0.6804, 0.4562], ["C", 0.2478, 0.2529, 0.4131], ["C", 0.3544, 0.9537, 0.4096], ["C", 0.4543, 0.653, 0.4057], ["C", 0.5538, 0.3547, 0.4033], ["C", 0.653, 0.0531, 0.4052], ["C", 0.7471, 0.7506, 0.4042], ["C", 0.8467, 0.4486, 0.4042], ["C", 0.9462, 0.1463, 0.4047], ["C", 0.0468, 0.8399, 0.4084], ["C", 0.1462, 0.5547, 0.408], ["Si", 0.1028, 0.2007, 0.3709], ["Si", 0.1999, 0.8973, 0.3718], ["Si", 0.2966, 0.6025, 0.37], ["Si", 0.3957, 0.2998, 0.3706], ["Si", 0.4987, 0.0018, 0.3693], ["Si", 0.5994, 0.7008, 0.3671], ["Si", 0.7, 0.4006, 0.3665], ["Si", 0.8002, 0.0995, 0.3672], ["Si", 0.9028, 0.7979, 0.3688], ["Si", 0.0018, 0.5015, 0.369], ["C", 0.15, 0.05, 0.332], ["C", 0.45, 0.15, 0.332], ["C", 0.35, 0.45, 0.332], ["C", 0.65, 0.55, 0.332], ["C", 0.55, 0.85, 0.332], ["C", 0.85, 0.95, 0.332], ["C", 0.75, 0.25, 0.332], ["C", 0.05, 0.35, 0.332], ["C", 0.95, 0.65, 0.332], ["C", 0.25, 0.75, 0.332], ["Si", 0.0, 0.0, 0.2951], ["Si", 0.3, 0.1, 0.2951], ["Si", 0.2, 0.4, 0.2951], ["Si", 0.5, 0.5, 0.2951], ["Si", 0.4, 0.8, 0.2951], ["Si", 0.7, 0.9, 0.2951], ["Si", 0.6, 0.2, 0.2951], ["Si", 0.9, 0.3, 0.2951], ["Si", 0.8, 0.6, 0.2951], ["Si", 0.1, 0.7, 0.2951], ["C", 0.25, 0.25, 0.2582], ["C", 0.35, 0.95, 0.2582], ["C", 0.45, 0.65, 0.2582], ["C", 0.55, 0.35, 0.2582], ["C", 0.65, 0.05, 0.2582], ["C", 0.75, 0.75, 0.2582], ["C", 0.85, 0.45, 0.2582], ["C", 0.95, 0.15, 0.2582], ["C", 0.05, 0.85, 0.2582], ["C", 0.15, 0.55, 0.2582], ["Si", 0.1, 0.2, 0.2213], ["Si", 0.2, 0.9, 0.2213], ["Si", 0.3, 0.6, 0.2213], ["Si", 0.4, 0.3, 0.2213], ["Si", 0.5, 1.0, 0.2213], ["Si", 0.6, 0.7, 0.2213], ["Si", 0.7, 0.4, 0.2213], ["Si", 0.8, 0.1, 0.2213], ["Si", 0.9, 0.8, 0.2213], ["Si", 1.0, 0.5, 0.2213], ["C", 0.15, 0.05, 0.1845], ["C", 0.45, 0.15, 0.1845], ["C", 0.35, 0.45, 0.1845], ["C", 0.65, 0.55, 0.1845], ["C", 0.55, 0.85, 0.1845], ["C", 0.85, 0.95, 0.1845], ["C", 0.75, 0.25, 0.1845], ["C", 0.05, 0.35, 0.1845], ["C", 0.95, 0.65, 0.1845], ["C", 0.25, 0.75, 0.1845], ["Si", 0.0, 0.0, 0.1476], ["Si", 0.3, 0.1, 0.1476], ["Si", 0.2, 0.4, 0.1476], ["Si", 0.5, 0.5, 0.1476], ["Si", 0.4, 0.8, 0.1476], ["Si", 0.7, 0.9, 0.1476], ["Si", 0.6, 0.2, 0.1476], ["Si", 0.9, 0.3, 0.1476], ["Si", 0.8, 0.6, 0.1476], ["Si", 0.1, 0.7, 0.1476], ["C", 0.25, 0.25, 0.1107], ["C", 0.35, 0.95, 0.1107], ["C", 0.45, 0.65, 0.1107], ["C", 0.55, 0.35, 0.1107], ["C", 0.65, 0.05, 0.1107], ["C", 0.75, 0.75, 0.1107], ["C", 0.85, 0.45, 0.1107], ["C", 0.95, 0.15, 0.1107], ["C", 0.05, 0.85, 0.1107], ["C", 0.15, 0.55, 0.1107], ["Si", 0.097, 0.203, 0.0748], ["Si", 0.2016, 0.9001, 0.0752], ["Si", 0.3035, 0.6023, 0.0727], ["Si", 0.4003, 0.3049, 0.0747], ["Si", 0.4976, 0.0013, 0.0754], ["Si", 0.5946, 0.7002, 0.0728], ["Si", 0.7022, 0.4016, 0.0718], ["Si", 0.8022, 0.1007, 0.0743], ["Si", 0.899, 0.7979, 0.0749], ["Si", 0.9955, 0.4991, 0.0724], ["C", 0.1491, 0.0515, 0.0404], ["C", 0.4492, 0.1526, 0.04], ["C", 0.3529, 0.4525, 0.035], ["C", 0.6434, 0.5526, 0.0343], ["C", 0.5426, 0.8555, 0.0364], ["C", 0.8499, 0.9471, 0.0388], ["C", 0.7577, 0.2476, 0.0342], ["C", 0.0454, 0.3484, 0.0344], ["C", 0.9441, 0.6519, 0.0353], ["C", 0.2532, 0.7548, 0.0356], ["Si", 0.0065, 0.983, 0.0051], ["Si", 0.2922, 0.1227, 0.0065], ["Si", 0.1972, 0.4085, 0.0017], ["Si", 0.5067, 0.476, 0.9939], ["Si", 0.3903, 0.8333, 0.9967], ["Si", 0.6957, 0.9094, 0.0037], ["Si", 0.6023, 0.1881, 0.0039], ["Si", 0.9126, 0.2697, 0.9929], ["Si", 0.7844, 0.6247, 0.998], ["Si", 0.1009, 0.6977, 0.0023], ["O", 0.1685, 0.9311, 0.7956], ["Ho", 0.2471, 0.9271, 0.9032], ["Al", 0.1143, 0.5784, 0.7465], ["O", 0.0031, 0.26, 0.7271], ["Ho", 0.1924, 0.8375, 0.6234], ["O", 0.5723, 0.858, 0.4698], ["O", 0.151, 0.3445, 0.6491], ["O", 0.2011, 0.6173, 0.7978], ["O", 0.7618, 0.4918, 0.6641], ["Ho", 0.0711, 0.2356, 0.8872], ["O", 0.1114, 0.956, 0.564], ["O", 0.148, 0.554, 0.9758], ["O", 0.646, 0.5446, 0.4703], ["O", 0.5953, 0.928, 0.7356], ["Ho", 0.99, 0.5575, 0.6362], ["Ho", 0.3065, 0.1408, 0.8038], ["O", 0.5053, 0.3242, 0.6646], ["Ho", 0.3013, 0.5946, 0.5413], ["O", 0.0249, 0.3351, 0.4704], ["O", 0.941, 0.2391, 0.5516], ["O", 0.9805, 0.4956, 0.7762], ["Al", 0.7747, 0.1716, 0.5633], ["O", 0.8652, 0.8583, 0.8043], ["Al", 0.8441, 0.1733, 0.7254], ["O", 0.2718, 0.1495, 0.7234], ["O", 0.9543, 0.7674, 0.6185], ["O", 0.7364, 0.7748, 0.9735], ["O", 0.9314, 0.5155, 0.5632], ["O", 0.3339, 0.0439, 0.5083], ["Al", 0.4644, 0.8092, 0.7169], ["O", 0.7654, 0.5791, 0.8699], ["Ho", 0.038, 0.5624, 0.8501], ["O", 0.8496, 0.9477, 0.4701], ["O", 0.1132, 0.2353, 0.8106], ["O", 0.2067, 0.6093, 0.6113], ["O", 0.6329, 0.5202, 0.7571], ["Al", 0.6817, 0.332, 0.6505], ["O", 0.7489, 0.256, 0.4677], ["O", 0.1317, 0.0394, 0.4681], ["O", 0.3909, 0.8392, 0.8562], ["O", 0.0916, 0.7796, 0.5024], ["Al", 0.0138, 0.9043, 0.8339], ["Al", 0.7892, 0.426, 0.9059], ["O", 0.1378, 0.5313, 0.4922], ["Ho", 0.4115, 0.3635, 0.8875], ["O", 0.7987, 0.2445, 0.7777], ["Al", 0.032, 0.389, 0.5315], ["Ho", 0.4591, 0.093, 0.6706], ["O", 0.4775, 0.5353, 0.9442], ["O", 0.3319, 0.8945, 0.6849], ["O", 0.2448, 0.2602, 0.9752], ["O", 0.065, 0.0152, 0.6548], ["Ho", 0.1233, 0.9418, 0.7213], ["O", 0.3496, 0.1218, 0.6052], ["Ho", 0.6961, 0.5232, 0.5537], ["Al", 0.768, 0.8734, 0.7537], ["O", 0.2985, 0.1443, 0.8805], ["Ho", 0.5532, 0.9151, 0.5653], ["O", 0.4745, 0.5494, 0.8461], ["Al", 0.967, 0.3164, 0.7887], ["Al", 0.1668, 0.2891, 0.7059], ["O", 0.1173, 0.7728, 0.8613], ["Ho", 0.6832, 0.4013, 0.8188], ["Ho", 0.4209, 0.2412, 0.547], ["O", 0.7068, 0.3201, 0.5919], ["O", 0.6979, 0.7403, 0.5563], ["O", 0.408, 0.7806, 0.9461], ["O", 0.39, 0.7547, 0.7671], ["O", 0.2394, 0.4531, 0.7243], ["O", 0.3276, 0.7616, 0.4831], ["O", 0.3694, 0.4568, 0.4713], ["O", 0.6405, 0.3358, 0.8887], ["Ho", 0.359, 0.4872, 0.6505], ["O", 0.9076, 0.6411, 0.4717], ["O", 0.8816, 0.9953, 0.7263], ["Ho", 0.8126, 0.9297, 0.6539], ["O", 0.4663, 0.1866, 0.4666], ["O", 0.0359, 0.0174, 0.8789], ["O", 0.4999, 0.6444, 0.689], ["O", 0.47, 0.4793, 0.5719], ["O", 0.9067, 0.3621, 0.8523], ["Ho", 0.1143, 0.1622, 0.5979], ["O", 0.5899, 0.9434, 0.6362], ["O", 0.7916, 0.5268, 0.9566], ["O", 0.8218, 0.0071, 0.5834], ["O", 0.6474, 0.048, 0.9755], ["O", 0.9678, 0.1151, 0.9752], ["O", 0.0932, 0.703, 0.7042], ["O", 0.7769, 0.746, 0.7098], ["O", 0.5477, 0.3186, 0.9759], ["O", 0.331, 0.9896, 0.9761], ["O", 0.2022, 0.3388, 0.5495], ["Al", 0.2745, 0.7806, 0.8138], ["O", 0.3411, 0.8146, 0.5656], ["Ho", 0.4136, 0.5211, 0.7749], ["Ho", 0.9118, 0.8288, 0.5482], ["Ho", 0.5558, 0.6901, 0.8915], ["O", 0.613, 0.1206, 0.5413], ["O", 0.1862, 0.4315, 0.8844], ["O", 0.9104, 0.3221, 0.9408], ["Al", 0.2279, 0.8989, 0.5207], ["Al", 0.6767, 0.5971, 0.7056], ["O", 0.0602, 0.8456, 0.975], ["O", 0.7461, 0.1817, 0.6761], ["O", 0.449, 0.3094, 0.8086]]}, "structure_after_r2scan": {"lattice_angstrom": [[8.708, 4.354, 0.0], [-4.354, 8.708, 0.0], [0.0, 0.0, 29.506]], "sites_fractional": [["Si", 0.9959, 0.0017, 0.4401], ["Si", 0.3022, 0.0796, 0.4558], ["Si", 0.2249, 0.4173, 0.4482], ["Si", 0.5168, 0.5002, 0.4364], ["Si", 0.4344, 0.7961, 0.4438], ["Si", 0.7123, 0.9044, 0.4396], ["Si", 0.5937, 0.2014, 0.4378], ["Si", 0.8767, 0.292, 0.4424], ["Si", 0.7938, 0.5972, 0.4372], ["Si", 0.075, 0.6998, 0.4475], ["C", 0.249, 0.2518, 0.4128], ["C", 0.3542, 0.9441, 0.4105], ["C", 0.4614, 0.6506, 0.4037], ["C", 0.5533, 0.3497, 0.4016], ["C", 0.6507, 0.0503, 0.4044], ["C", 0.7523, 0.7513, 0.4035], ["C", 0.8488, 0.4464, 0.4045], ["C", 0.9426, 0.151, 0.4052], ["C", 0.0474, 0.8474, 0.4065], ["C", 0.1531, 0.5569, 0.4103], ["Si", 0.1015, 0.2028, 0.372], ["Si", 0.2025, 0.8981, 0.3713], ["Si", 0.3016, 0.6032, 0.3699], ["Si", 0.3946, 0.299, 0.3702], ["Si", 0.4973, 0.9986, 0.3697], ["Si", 0.6038, 0.7018, 0.3667], ["Si", 0.7016, 0.3992, 0.3665], ["Si", 0.799, 0.1005, 0.3676], ["Si", 0.9028, 0.7998, 0.3679], ["Si", 0.0039, 0.4994, 0.3701], ["C", 0.15, 0.05, 0.332], ["C", 0.45, 0.15, 0.332], ["C", 0.35, 0.45, 0.332], ["C", 0.65, 0.55, 0.332], ["C", 0.55, 0.85, 0.332], ["C", 0.85, 0.95, 0.332], ["C", 0.75, 0.25, 0.332], ["C", 0.05, 0.35, 0.332], ["C", 0.95, 0.65, 0.332], ["C", 0.25, 0.75, 0.332], ["Si", 0.0, 0.0, 0.2951], ["Si", 0.3, 0.1, 0.2951], ["Si", 0.2, 0.4, 0.2951], ["Si", 0.5, 0.5, 0.2951], ["Si", 0.4, 0.8, 0.2951], ["Si", 0.7, 0.9, 0.2951], ["Si", 0.6, 0.2, 0.2951], ["Si", 0.9, 0.3, 0.2951], ["Si", 0.8, 0.6, 0.2951], ["Si", 0.1, 0.7, 0.2951], ["C", 0.25, 0.25, 0.2582], ["C", 0.35, 0.95, 0.2582], ["C", 0.45, 0.65, 0.2582], ["C", 0.55, 0.35, 0.2582], ["C", 0.65, 0.05, 0.2582], ["C", 0.75, 0.75, 0.2582], ["C", 0.85, 0.45, 0.2582], ["C", 0.95, 0.15, 0.2582], ["C", 0.05, 0.85, 0.2582], ["C", 0.15, 0.55, 0.2582], ["Si", 0.1, 0.2, 0.2213], ["Si", 0.2, 0.9, 0.2213], ["Si", 0.3, 0.6, 0.2213], ["Si", 0.4, 0.3, 0.2213], ["Si", 0.5, 1.0, 0.2213], ["Si", 0.6, 0.7, 0.2213], ["Si", 0.7, 0.4, 0.2213], ["Si", 0.8, 0.1, 0.2213], ["Si", 0.9, 0.8, 0.2213], ["Si", 1.0, 0.5, 0.2213], ["C", 0.15, 0.05, 0.1845], ["C", 0.45, 0.15, 0.1845], ["C", 0.35, 0.45, 0.1845], ["C", 0.65, 0.55, 0.1845], ["C", 0.55, 0.85, 0.1845], ["C", 0.85, 0.95, 0.1845], ["C", 0.75, 0.25, 0.1845], ["C", 0.05, 0.35, 0.1845], ["C", 0.95, 0.65, 0.1845], ["C", 0.25, 0.75, 0.1845], ["Si", 0.0, 0.0, 0.1476], ["Si", 0.3, 0.1, 0.1476], ["Si", 0.2, 0.4, 0.1476], ["Si", 0.5, 0.5, 0.1476], ["Si", 0.4, 0.8, 0.1476], ["Si", 0.7, 0.9, 0.1476], ["Si", 0.6, 0.2, 0.1476], ["Si", 0.9, 0.3, 0.1476], ["Si", 0.8, 0.6, 0.1476], ["Si", 0.1, 0.7, 0.1476], ["C", 0.25, 0.25, 0.1107], ["C", 0.35, 0.95, 0.1107], ["C", 0.45, 0.65, 0.1107], ["C", 0.55, 0.35, 0.1107], ["C", 0.65, 0.05, 0.1107], ["C", 0.75, 0.75, 0.1107], ["C", 0.85, 0.45, 0.1107], ["C", 0.95, 0.15, 0.1107], ["C", 0.05, 0.85, 0.1107], ["C", 0.15, 0.55, 0.1107], ["Si", 0.0983, 0.2009, 0.0746], ["Si", 0.2016, 0.8994, 0.0747], ["Si", 0.3033, 0.6003, 0.0726], ["Si", 0.4004, 0.3028, 0.0745], ["Si", 0.4979, 0.0009, 0.0755], ["Si", 0.5953, 0.6994, 0.073], ["Si", 0.7021, 0.4011, 0.0717], ["Si", 0.8033, 0.1, 0.0742], ["Si", 0.8987, 0.7965, 0.074], ["Si", 0.9961, 0.4975, 0.072], ["C", 0.1491, 0.0499, 0.0396], ["C", 0.4498, 0.1505, 0.0398], ["C", 0.3518, 0.4491, 0.0351], ["C", 0.6418, 0.5512, 0.0341], ["C", 0.5451, 0.8551, 0.0375], ["C", 0.8514, 0.9474, 0.0385], ["C", 0.7593, 0.2471, 0.0346], ["C", 0.0488, 0.3459, 0.0351], ["C", 0.9419, 0.6478, 0.0338], ["C", 0.2532, 0.7524, 0.0358], ["Si", 0.0065, 0.983, 0.0036], ["Si", 0.2941, 0.1169, 0.0056], ["Si", 0.1984, 0.4046, 0.0006], ["Si", 0.5021, 0.4718, 0.994], ["Si", 0.3948, 0.8286, 0.9987], ["Si", 0.6963, 0.9101, 0.0039], ["Si", 0.604, 0.1869, 0.0043], ["Si", 0.9177, 0.2693, 0.9945], ["Si", 0.7784, 0.6234, 0.9962], ["Si", 0.1007, 0.6956, 0.0018], ["O", 0.2079, 0.8845, 0.7981], ["Ho", 0.2731, 0.8975, 0.9032], ["Al", 0.1583, 0.5254, 0.7459], ["O", 0.0474, 0.1883, 0.7266], ["Ho", 0.237, 0.7671, 0.6284], ["O", 0.5805, 0.8515, 0.4688], ["O", 0.2029, 0.2779, 0.6529], ["O", 0.233, 0.5717, 0.7977], ["O", 0.8032, 0.425, 0.6681], ["Ho", 0.1027, 0.1965, 0.8841], ["O", 0.1539, 0.8809, 0.5697], ["O", 0.1489, 0.5517, 0.9757], ["O", 0.657, 0.543, 0.4673], ["O", 0.6424, 0.8653, 0.7384], ["Ho", 0.0277, 0.4891, 0.6384], ["Ho", 0.3519, 0.092, 0.8063], ["O", 0.5426, 0.2647, 0.6604], ["Ho", 0.34, 0.5238, 0.5435], ["O", 0.9607, 0.319, 0.4866], ["O", 0.9886, 0.1656, 0.5597], ["O", 0.0213, 0.4368, 0.7707], ["Al", 0.8168, 0.101, 0.5663], ["O", 0.9113, 0.7963, 0.8048], ["Al", 0.8839, 0.1084, 0.7236], ["O", 0.3229, 0.0891, 0.7264], ["O", 0.9981, 0.6987, 0.6215], ["O", 0.738, 0.7774, 0.9738], ["O", 0.9747, 0.4539, 0.5689], ["O", 0.337, 0.0033, 0.5074], ["Al", 0.5082, 0.7514, 0.7206], ["O", 0.8286, 0.5242, 0.8638], ["Ho", 0.0585, 0.5151, 0.8462], ["O", 0.8537, 0.9488, 0.4681], ["O", 0.1624, 0.1876, 0.8083], ["O", 0.2521, 0.5404, 0.6137], ["O", 0.6728, 0.4641, 0.7622], ["Al", 0.7213, 0.2715, 0.6496], ["O", 0.7261, 0.2531, 0.4674], ["O", 0.13, 0.0543, 0.4668], ["O", 0.4222, 0.8079, 0.8585], ["O", 0.1206, 0.7622, 0.4962], ["Al", 0.0527, 0.8538, 0.8352], ["Al", 0.7962, 0.4175, 0.9103], ["O", 0.1639, 0.4515, 0.4983], ["Ho", 0.4328, 0.3338, 0.8881], ["O", 0.8354, 0.1869, 0.774], ["Al", 0.0689, 0.3231, 0.5358], ["Ho", 0.5074, 0.0288, 0.671], ["O", 0.4605, 0.5194, 0.9439], ["O", 0.3791, 0.8368, 0.6872], ["O", 0.2465, 0.2546, 0.9747], ["O", 0.1104, 0.9481, 0.6569], ["Ho", 0.1744, 0.8888, 0.7233], ["O", 0.3971, 0.0481, 0.6069], ["Ho", 0.7431, 0.4482, 0.546], ["Al", 0.8134, 0.8103, 0.7547], ["O", 0.3277, 0.1089, 0.882], ["Ho", 0.6067, 0.8435, 0.5698], ["O", 0.4881, 0.5229, 0.8502], ["Al", 0.008, 0.258, 0.7857], ["Al", 0.214, 0.2262, 0.71], ["O", 0.1553, 0.724, 0.8631], ["Ho", 0.7301, 0.3367, 0.8197], ["Ho", 0.4636, 0.1777, 0.5504], ["O", 0.7485, 0.2578, 0.591], ["O", 0.7431, 0.6651, 0.5564], ["O", 0.4262, 0.7705, 0.9495], ["O", 0.4297, 0.7067, 0.7713], ["O", 0.286, 0.3944, 0.7274], ["O", 0.3592, 0.7255, 0.4855], ["O", 0.3877, 0.4533, 0.4672], ["O", 0.6648, 0.3117, 0.891], ["Ho", 0.3911, 0.4261, 0.6587], ["O", 0.9228, 0.641, 0.4693], ["O", 0.9247, 0.9315, 0.726], ["Ho", 0.8613, 0.8566, 0.656], ["O", 0.4599, 0.1711, 0.4688], ["O", 0.0684, 0.975, 0.8783], ["O", 0.5402, 0.5818, 0.6944], ["O", 0.5209, 0.409, 0.5579], ["O", 0.949, 0.2967, 0.8442], ["Ho", 0.1664, 0.0947, 0.6011], ["O", 0.6375, 0.872, 0.6397], ["O", 0.7516, 0.5417, 0.9505], ["O", 0.8554, 0.9283, 0.5834], ["O", 0.6482, 0.0481, 0.9758], ["O", 0.9667, 0.1158, 0.9732], ["O", 0.1501, 0.649, 0.7029], ["O", 0.8228, 0.6805, 0.7112], ["O", 0.5509, 0.3164, 0.9757], ["O", 0.3329, 0.9805, 0.9761], ["O", 0.2451, 0.2731, 0.5546], ["Al", 0.3089, 0.731, 0.8171], ["O", 0.3877, 0.7492, 0.5684], ["Ho", 0.4541, 0.4762, 0.7794], ["Ho", 0.9559, 0.7539, 0.5521], ["Ho", 0.5594, 0.665, 0.8967], ["O", 0.6523, 0.0512, 0.5432], ["O", 0.2086, 0.3914, 0.8834], ["O", 0.922, 0.3436, 0.946], ["Al", 0.2739, 0.8406, 0.5264], ["Al", 0.7199, 0.5326, 0.7095], ["O", 0.0598, 0.8432, 0.9748], ["O", 0.7823, 0.1177, 0.6748], ["O", 0.4862, 0.2695, 0.8135]]}, "definitions": "The barrier for holes is the channel's valence edge less the insulator's, and that for electrons is the insulator's conduction edge less the channel's. By our own rule, the glass's valence edge passes over one filled level for every 20 anions, which in oxides usually puts it 0.2 to 0.7 eV under the highest, and with nitrogen can put it further. Its conduction edge passes over up to as many empty levels that are spread over fewer than ten atoms.", "run_times": ["r²SCAN and HSE06 on the channel's crystal in our DFT code (8 atoms): 9 s on 16 vCPUs (AMD EPYC).", "melt, quench and vibrations of the glass with PET-MAD, 6 runs (105 atoms): 2,509 to 5,559 s each on 4 vCPUs (AMD EPYC).", "r²SCAN relaxation of the glass in our DFT code, 6 runs (105 atoms): 148 to 268 s each on 16 vCPUs (AMD EPYC, Intel Xeon).", "levels of the glass in our DFT code, once with HSE06 and twice with dielectric-dependent PBE0, 6 runs (105 atoms): 164 to 646 s each on 16 vCPUs (AMD EPYC, Intel Xeon).", "melt and quench of the insulator on the channel with PET-MAD, 10 runs (235 atoms): 558 to 3,200 s each on 16 vCPUs (AMD EPYC, Intel Xeon).", "r²SCAN relaxation of the stack in our DFT code, 10 runs (235 atoms): 97 to 312 s each on 16 vCPUs (AMD EPYC, Intel Xeon)."]}